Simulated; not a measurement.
{"formula": "Ti2Ag", "space_group": "Cmcm", "property": "orbital make-up of the electronic states", "method": {"name": "r²SCAN, with Löwdin's projections of the states", "program": "our DFT code", "known_error": "In our tests on 61 crystals, our DFT code and VASP agreed within 0.05 eV on a centre and 1 point on a share nine times in ten, but another choice of orbitals often changes a share by 10 to 60% of itself, and typically moves a centre by 0.1 eV, or by 0.3 for an early metal's d and 0.7 for a metal's p."}, "notes": ["Our DFT code projects the states on free atoms' orbitals, made orthogonal by Löwdin's method, and our own script averages over energy, so counts and shares are approximate.", "A shell's centre is the mean energy of the middle 80% of its filled states, over all its element's atoms, and its marks are the means around their 10% and 90% points. Its count includes its share of the bonds, so a formally empty shell has one too.", "Energies are from the Fermi level, and states are counted down to −12 eV, or −17 for Ti 3d. A shell may have gaps between its marks, so its centre is a mean and needn't be a level. Weight in a distant band can pull a mark far out, and the centre too.", "Densities of states are of both spins, and are converged to about 5%, except beside narrow peaks and in dips. Those at the Fermi level are averaged over about 0.1 eV, so beside a steep edge they take in its tail.", "The rest of the states lies in shells that aren't named, such as most elements' outer s, or in no orbital, as between the atoms. Most metals' empty p shells aren't projected on, so their neighbours' counts and shares take in part of that weight.", "The remaining notes are on the crystal's structure and ground state.", "r²SCAN can give a metal moments that are too large, or that the real one lacks, and can choose the wrong order."], "caution": "The crystal's structure or ground state is in some doubt; see the notes after the results.", "values": {"filled_shells": {"Ti 3d": {"electrons_per_atom": 2.9, "centre_eV": -1.23, "lower_mark_eV": -3.2, "upper_mark_eV": -0.3}, "Ag 4d": {"electrons_per_atom": 9.8, "centre_eV": -5.3, "lower_mark_eV": -6.1, "upper_mark_eV": -4.1}}, "states_at_the_fermi_level_per_eV_per_atom": 0.83, "mean_states_per_eV_per_atom_in_ranges_from_the_fermi_level": {"−1.5 to 0 eV": 1.06, "−0.3 to 0 eV": 0.79, "0 to 0.3 eV": 1.06, "0 to 1.5 eV": 1.2}, "shares_at_the_fermi_level_percent": {"Ti 3d": 79, "Ag 4d": 2, "the rest": 19}, "states_at_the_fermi_level_per_eV_per_atom_of_its_element": {"Ti 3d": 0.98, "Ag 4d": 0.057}}, "structure": {"cell": {"a": 2.835, "b": 15.311, "c": 4.748}, "sites": [["Ti", "4c", 0, 0.1166, 0.25], ["Ti", "4c", 0, 0.7787, 0.25], ["Ag", "4c", 0, 0.4479, 0.25]], "relaxed_in": "r²SCAN", "starting_structure": "a calculated one from the Open Quantum Materials Database"}, "ground_state": {"method": "r²SCAN", "program": "our DFT code", "energy_above_hull_meV_per_atom": 63, "magnetic_order": "antiferromagnetic"}, "notes_on_the_results": {"notes": ["Within 1.5 eV of the Fermi level the density of states, per eV and atom and averaged over about 0.1 eV, is highest (1.82) at +1.35 eV. Within 1.5 eV of the Fermi level it is lowest (0.74) at −0.10 eV.", "The remaining notes are on the crystal's structure and ground state.", "The crystal lies 63 meV per atom above another structure of this formula, one from the Materials Project in space group I4/mmm."]}, "run_times": {"this_property": ["Our DFT code, r²SCAN single point with density of states (12 atoms, 288 k-points, 1,610-point k-mesh for the density of states, spin-polarised): 90 s on 16 vCPUs (Intel Xeon)."]}}